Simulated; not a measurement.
{"reaction": "[Fe(H₂O)₆]²⁺ + C₂H₆O₇P₂²⁻ ⇌ [Fe(C₂H₆O₇P₂)(H₂O)₄] + 2 H₂O", "what": "Binding of C₂H₆O₇P₂²⁻, to give Fe(II) with 1 × 1-hydroxyethane-1,1-diphosphonate, at a net charge of 0", "ligand": {"name": "1-hydroxyethane-1,1-diphosphonate", "as_a_neutral_molecule": "C₂H₈O₇P₂", "SMILES_without_its_movable_protons,_and_with_its_donors_numbered": "[O-:1]P([O-:2])(=[O:3])C(C)([O-:7])P([O-:4])([O-:5])=[O:6]"}, "about": "An equilibrium in water at 25 °C and infinite dilution, of the sort that decides what wet etches, cleans and polishes dissolve and keep in solution. A complex here has one central atom, and is given in its lowest form found, with whatever number of bound waters that has. Ions and ligands are crossed to fill series, so many of these species would really precipitate, polymerise or react further, or form too slowly to be seen, and none of that is considered.", "series": ["Binding of C₂H₆O₇P₂²⁻, to give M(II) with 1 × 1-hydroxyethane-1,1-diphosphonate, at a net charge of 0", "Binding of L, with a charge of −2, to give Fe(II) with 1 × L, at a net charge of 0", "Binding of C₂H₆O₇P₂²⁻, to give Fe(II) with n × 1-hydroxyethane-1,1-diphosphonate, at a net charge of +2 − 2n"], "method": {"solvent": "There are two models of the water, both inside a continuum. The fuller one gives each solute 12 explicit outer waters, beyond any that are bound to its centre. The other has no outer waters. The continuum has no hydrogen bonds, and hydrates small or highly charged ions too weakly, so without outer waters a reaction that neutralises charge is often too favourable by many powers of ten.", "structures": "The learned potential OrbMol-v2, with a cheap continuum and corrections from DFT, searched the number of bound waters, the donors, the protons' places, the shape and the conformation. The lowest forms were then relaxed in B3LYP-D4 by PySCF, in C-PCM water with SMD's radii, with def2-SVP on H to F, def2-TZVP on heavier atoms (less the main groups' f functions), and diffuse functions on N, chalcogens and halogens. They were ranked by their free energy in ωB97M-V, the main method, less 8 kJ/mol for each bound water, which is our estimate of its gain from outer waters. The lowest was given outer waters, as were any close second and any likely form with one or two more bound waters, which may last only among outer ones. The lowest of those was then taken, by that method and the potential's vibrations, or by DFT's own where those were in doubt. It's used in every method. The model with no outer waters uses the form from which that cluster was begun, which needn't be its own lowest. Except under its clusters, a species is described below as it is with no outer waters.", "outer_waters": "The learned potential searched about 250 arrangements of the outer waters on that form, and B3LYP-D4 relaxed the whole of the likeliest cluster in which the solute keeps its protons and ligands. Its vibrations are from one-sided differences of DFT's forces, less the potential's estimate of their anharmonic error. A solute X has the chemical potential of X(H₂O)₁₂, less that of (H₂O)₁₂ at a twelfth of the liquid's concentration. One minimum so stands for the liquid's many arrangements. Bound waters may come off as it relaxes, which leaves more than 12 outer ones, and those further ones are subtracted at water's own chemical potential. The solute's conformation isn't searched again among the waters, so it may keep an inner hydrogen bond that they would really open. A free ligand, or an ion with only water's ligands, usually has the mean of two or three independent searches. Any CCSD(T) value with outer waters is ωB97M-V's, plus what CCSD(T) changes in the reaction without them, in which each proton is for this counted as H₃O⁺ less H₂O. There is none if a species has another form among the waters.", "free_energies": "All methods share the terms for nuclear motion: a rigid rotor with B3LYP-D4's unscaled harmonic vibrations, from differences of its forces, with Grimme's free-rotor entropy for modes under about 100 cm⁻¹. Small imaginary wavenumbers, which waters' nearly free turns often give, count as real. The terms include the spin's multiplicity and the symmetry number, which for a complex and its clusters is that of its donors on the nearest ideal polyhedron, halved if it's chiral and its ligand isn't. A linear complex has the whole molecule's, if that is larger. Other forms, conformers and orbital degeneracy aren't counted. Solutes are at 1 mol/L, and water is the pure liquid.", "open_forms": "Where one of the free ligand's lowest forms was closed by a hydrogen bond from an acidic OH, its open conformers were searched too, and the lowest was also given outer waters, unless it lay far higher.", "energies": "Final energies are single points by PySCF, in the def2-TZVPD basis with density fitting, in SMD's continuum of water at 25 °C, with SMD18's radii for Br and I and at least 2 Å for each metal. Elements past Kr have def2's scalar-relativistic core potentials, and there is no other relativity, no spin–orbit coupling and no counterpoise correction. The second continuum is C-PCM, with 1.2 times the van der Waals radii (1.32 Å for H, and at least 2.4 Å for metals) and no surface tensions. The values in a vacuum are on the same structures. There most ions with two or more negative charges don't bind their last electrons, which only the basis holds in. Open shells are unrestricted. Several fillings of the centre's open shell were tried where its levels lie close.", "water": "With outer waters, a water molecule's chemical potential is the step from (H₂O)₁₂ to (H₂O)₁₃, by the means of about 16 searches of each. Without them, it's that of one molecule in the continuum, at 55.34 mol/L.", "properties": "Charges, spins and Wiberg's bond orders are of ωB97M-V's orbitals in SMD, in intrinsic atomic orbitals that are built on the free atoms' Hartree–Fock orbitals. The frontier levels are that calculation's too, where the lowest empty one is often a diffuse state, and the dipole is about the centre of mass.", "tests": "Of 464 species that were searched again with twice the starts, 13 came out over 14 kJ/mol lower with outer waters, which is 2.5 powers of ten in a constant, and 13 as much higher. The largest fall was 25 kJ/mol. Of 925 searches of outer waters on ions that had several, 1 ended over 25 kJ/mol above their middle one, or the lower of two. Such a stray is left out, but wouldn't be noticed in a complex with a ligand, which nearly always has only one. In 189 reactions with no outer waters, ωB97M-V/def2-QZVPPD was 2.9 kJ/mol from the main method on average (4.2% of their free energies' mean size). In 189 reactions with no outer waters, ωB97M-V by Psi4 was 0.9 kJ/mol from the main method on average (1.3% of their free energies' mean size).", "runs": "The runs below include those on rival forms, whose warnings needn't apply to the forms that are used."}, "results": [{"model": "with 12 outer waters", "equation": "[Fe(H₂O)₆]²⁺ + C₂H₆O₇P₂²⁻ ⇌ [Fe(C₂H₆O₇P₂)(H₂O)₄] + 2 H₂O", "known_error": "Against 553 binding constants that were measured, or follow from measured constants, ωB97M-V's values with 12 outer waters were 2.5 powers of ten off on average (50% of their mean size), with a mean error of +1.8. The other methods' average misses were: PBE0-D3(BJ) 3.3, r²SCAN-D4 2.9, CCSD(T) 2.5 (on 131). Between like-charged cases that differ only in the ion or the ligand, the 2741 changes were off by 67% of their measured mean size, and 92% of the 1754 of a power of ten or more had the right sign. Within one oxidation state, the 2708 changes were off by 67% of their measured mean size, and 92% of the 1736 of a power of ten or more had the right sign. The check of ωB97M-V, whose marks were 2 powers of ten, 50% and 85%, was missed. For the 172 with a ligand that we class, like this one, as binding by two donors, the mean error was +2.3, with a standard deviation of 1.8. For the 77 with this case's charges, the mean error was +2.1, with a standard deviation of 2.1. For the 8 with this ion, the mean error was +4.6, with a standard deviation of 3.8. For the 5 with this ligand, the mean error was +2.5, with a standard deviation of 1.8.", "scatter": "Independent searches of one solute's outer waters scatter by about 6 kJ/mol, which here is a standard deviation of about 1.3 in the value.", "log₁₀ K of binding": {"ωB97M-V": 6.0, "PBE0-D3(BJ)": 8.2, "r²SCAN-D4": 7.6}, "agreement": "The 3 methods agree in sign, and span 2.2, or 37% of ωB97M-V's value. They share the structures and the model of the water, whose errors aren't in that spread."}, {"model": "with no outer waters", "equation": "[Fe(H₂O)₆]²⁺ + C₂H₆O₇P₂²⁻ ⇌ [Fe(C₂H₆O₇P₂)(H₂O)₄] + 2 H₂O", "known_error": "Against 553 binding constants that were measured, or follow from measured constants, ωB97M-V's values with no outer waters were 9.3 powers of ten off on average (185% of their mean size), with a mean error of +9.3. The other methods' average misses were: PBE0-D3(BJ) 10.0, r²SCAN-D4 10.1, LC-ωPBE-D3(BJ) 10.4, CCSD(T) 9.1 (on 188). Between like-charged cases that differ only in the ion or the ligand, the 2741 changes were off by 121% of their measured mean size, and 93% of the 1754 of a power of ten or more had the right sign. Within one oxidation state, the 2708 changes were off by 120% of their measured mean size, and 93% of the 1736 of a power of ten or more had the right sign. The check of ωB97M-V, whose marks were 2 powers of ten, 50% and 85%, was missed. For the 172 with a ligand that we class, like this one, as binding by two donors, the mean error was +9.8, with a standard deviation of 4.6. For the 77 with this case's charges, the mean error was +10.2, with a standard deviation of 3.4. For the 8 with this ion, the mean error was +8.9, with a standard deviation of 8.7. For the 5 with this ligand, the mean error was +17.5, with a standard deviation of 4.3.", "log₁₀ K of binding": {"ωB97M-V": 14.0, "PBE0-D3(BJ)": 15.1, "r²SCAN-D4": 14.7, "LC-ωPBE-D3(BJ)": 15.0}, "agreement": "The 4 methods agree in sign, and span 1.1, or 8% of ωB97M-V's value. They share the structures and the model of the water, whose errors aren't in that spread.", "in_another_continuum": {"ωB97M-V in C-PCM": 22.2}}], "free_energy's_parts_kJ_per_mol": {"ωB97M-V energy in a vacuum": -1601.7, "ωB97M-V SMD solvation": 1518.8, "B3LYP-D4 nuclear motion, with spin and symmetry": 2.9, "total with no outer waters": -80.0, "ωB97M-V change to the model with outer waters": 45.8, "total with 12 outer waters": -34.2}, "species": [{"species": "[Fe(H₂O)₆]²⁺", "spin": "quintet", "spins_tried": ["quintet"], "ωB97M-V_⟨S²⟩": 6.005, "coordination_number": 6, "shape": "octahedral", "bonds_to_the_centre": [{"donor": "H₂O", "B3LYP-D4_lengths_Å": [2.141, 2.148, 2.154, 2.154, 2.155, 2.157], "ωB97M-V_bond_orders": [0.17, 0.17, 0.16, 0.16, 0.16, 0.16]}], "ωB97M-V_charges_e": {"Fe": 1.45, "H₂O, on average": 0.09}, "ωB97M-V_spin_on_the_centre": 3.8, "most_positive_proton": {"on": "O", "ωB97M-V_charge_e": 0.437, "B3LYP-D4_bond_length_Å": 0.971}, "ωB97M-V_levels_eV": {"highest filled": -8.986, "lowest empty": 0.289}, "ωB97M-V_dipole_D": 6.34, "ωB97M-V_SMD_solvation_energy_kJ_per_mol": -913.9, "B3LYP-D4_zero_point_energy_kJ_per_mol": 380.4, "symmetry_number": 24, "searched": {"relaxations by the learned potential": 264, "constitutions ranked by DFT": 10, "forms that DFT began to relax": 6}, "other_forms": [{"form": "[Fe(H₂O)₅]²⁺", "spin": "quintet", "shape": "trigonal bipyramidal", "donors": {"H₂O": 5}, "free_energy_above_it_with_no_outer_waters_kJ_per_mol": {"ωB97M-V": 20.1, "PBE0-D3(BJ)": 16.0, "r²SCAN-D4": 21.0, "LC-ωPBE-D3(BJ)": 14.2}}], "its_clusters_with_outer_waters": [{"hydrogen_bonds_given_to_the_outer_waters": 12, "hydrogen_bonds_taken_from_them": 2, "ωB97M-V_charge_on_them_e": 0.67, "B3LYP-D4_bonds_to_the_centre_Å": {"H₂O": [2.131, 2.146, 2.166, 2.175, 2.197, 2.209]}, "ωB97M-V_chemical_potential_less_that_with_no_outer_waters_kJ_per_mol": -25.3}, {"hydrogen_bonds_given_to_the_outer_waters": 11, "hydrogen_bonds_taken_from_them": 3, "ωB97M-V_charge_on_them_e": 0.6, "B3LYP-D4_bonds_to_the_centre_Å": {"H₂O": [2.154, 2.155, 2.157, 2.172, 2.178, 2.193]}, "ωB97M-V_chemical_potential_less_that_with_no_outer_waters_kJ_per_mol": -16.6}, {"hydrogen_bonds_given_to_the_outer_waters": 12, "hydrogen_bonds_taken_from_them": 3, "ωB97M-V_charge_on_them_e": 0.61, "B3LYP-D4_bonds_to_the_centre_Å": {"H₂O": [2.089, 2.152, 2.157, 2.18, 2.237, 2.241]}, "ωB97M-V_chemical_potential_less_that_with_no_outer_waters_kJ_per_mol": -15.1}]}, {"species": "C₂H₆O₇P₂²⁻", "spin": "singlet", "the_ligands'_movable_protons_are_on": {"phosphoryl O": 2, "alcohol O": 1}, "most_positive_proton": {"on": "O", "ωB97M-V_charge_e": 0.421, "B3LYP-D4_bond_length_Å": 0.972}, "ωB97M-V_most_negative_donor's_charge_e": -1.14, "ωB97M-V_levels_eV": {"highest filled": -9.209, "lowest empty": 0.97}, "ωB97M-V_dipole_D": 12.96, "ωB97M-V_SMD_solvation_energy_kJ_per_mol": -886.7, "B3LYP-D4_zero_point_energy_kJ_per_mol": 276.3, "symmetry_number": 1, "searched": {"relaxations by the learned potential": 528, "constitutions ranked by DFT": 3, "forms that DFT began to relax": 5}, "other_forms": [{"form": "C₂H₆O₇P₂²⁻", "spin": "singlet", "the_ligands'_movable_protons_are_on": {"phosphoryl O": 2, "alcohol O": 1}, "conformation": "closed by a hydrogen bond from an acidic OH to another of its oxygens", "free_energy_above_it_with_no_outer_waters_kJ_per_mol": {"ωB97M-V": -16.5, "PBE0-D3(BJ)": -21.4, "r²SCAN-D4": -20.1, "LC-ωPBE-D3(BJ)": -18.7}}], "forms_compared_with_outer_waters": {"about": "Each is from its own search, and as DFT left it. Their free energies are by ωB97M-V and the learned potential's vibrations, and are unsure by about 10 kJ/mol. ", "forms": [{"form": "C₂H₆O₇P₂²⁻", "spin": "singlet", "the_ligands'_movable_protons_are_on": {"phosphoryl O": 2, "alcohol O": 1}, "free_energy_kJ_per_mol": 0}, {"form": "C₂H₆O₇P₂²⁻", "spin": "singlet", "the_ligands'_movable_protons_are_on": {"phosphoryl O": 2, "alcohol O": 1}, "conformation": "closed by a hydrogen bond from an acidic OH to another of its oxygens", "free_energy_kJ_per_mol": 5}]}, "its_clusters_with_outer_waters": [{"hydrogen_bonds_given_to_the_outer_waters": 3, "hydrogen_bonds_taken_from_them": 12, "ωB97M-V_charge_on_them_e": -0.51, "ωB97M-V_chemical_potential_less_that_with_no_outer_waters_kJ_per_mol": -48.8}, {"hydrogen_bonds_given_to_the_outer_waters": 3, "hydrogen_bonds_taken_from_them": 10, "ωB97M-V_charge_on_them_e": -0.44, "ωB97M-V_chemical_potential_less_that_with_no_outer_waters_kJ_per_mol": -50.6}, {"hydrogen_bonds_given_to_the_outer_waters": 2, "hydrogen_bonds_taken_from_them": 11, "ωB97M-V_charge_on_them_e": -0.51, "ωB97M-V_chemical_potential_less_that_with_no_outer_waters_kJ_per_mol": -40.6}]}, {"species": "[Fe(C₂H₆O₇P₂)(H₂O)₄]", "spin": "quintet", "spins_tried": ["quintet"], "ωB97M-V_⟨S²⟩": 6.005, "coordination_number": 6, "shape": "octahedral", "opposite_each_other": ["H₂O and H₂O", "H₂O and phosphoryl O of C₂H₆O₇P₂", "H₂O and phosphoryl O of C₂H₆O₇P₂"], "bonds_to_the_centre": [{"donor": "phosphoryl O of C₂H₆O₇P₂", "B3LYP-D4_lengths_Å": [2.065, 2.177], "ωB97M-V_bond_orders": [0.22, 0.16]}, {"donor": "H₂O", "B3LYP-D4_lengths_Å": [2.157, 2.16, 2.192, 2.231], "ωB97M-V_bond_orders": [0.16, 0.15, 0.15, 0.14]}], "ωB97M-V_charges_e": {"Fe": 1.42, "C₂H₆O₇P₂": -1.61, "H₂O, on average": 0.05}, "ωB97M-V_spin_on_the_centre": 3.79, "the_ligands'_movable_protons_are_on": {"phosphoryl O": 2, "alcohol O": 1}, "most_positive_proton": {"on": "O", "ωB97M-V_charge_e": 0.436, "B3LYP-D4_bond_length_Å": 0.971}, "ωB97M-V_levels_eV": {"highest filled": -8.407, "lowest empty": 0.544}, "ωB97M-V_dipole_D": 16.71, "ωB97M-V_SMD_solvation_energy_kJ_per_mol": -220.2, "B3LYP-D4_zero_point_energy_kJ_per_mol": 539.1, "symmetry_number": 2, "searched": {"relaxations by the learned potential": 924, "constitutions ranked by DFT": 91, "forms that DFT began to relax": 12}, "other_forms": [{"form": "[Fe(C₂H₆O₇P₂)(H₂O)₃]", "spin": "quintet", "shape": "octahedral", "donors": {"phosphoryl O of C₂H₆O₇P₂": 2, "alcohol OH of C₂H₆O₇P₂": 1, "H₂O": 3}, "the_ligands'_movable_protons_are_on": {"phosphoryl O": 2, "alcohol O, bound to the centre": 1}, "free_energy_above_it_with_no_outer_waters_kJ_per_mol": {"ωB97M-V": 4.9, "PBE0-D3(BJ)": 5.3, "r²SCAN-D4": 8.6, "LC-ωPBE-D3(BJ)": 0.1}}, {"form": "[Fe(C₂H₆O₇P₂)(H₂O)₅]", "spin": "quintet", "shape": "octahedral", "donors": {"phosphoryl O of C₂H₆O₇P₂": 1, "H₂O": 5}, "the_ligands'_movable_protons_are_on": {"phosphoryl O": 2, "alcohol O": 1}, "free_energy_above_it_with_no_outer_waters_kJ_per_mol": {"ωB97M-V": 21.4, "PBE0-D3(BJ)": 17.6, "r²SCAN-D4": 16.8, "LC-ωPBE-D3(BJ)": 22.4}}], "B3LYP-D4_harmonic_wavenumbers_cm⁻¹": "39 44 60 67 89 100 105 108 122 137 142 149 154 168 187 198 203 217 230 246 251 263 272 280 284 296 302 320 322 326 337 341 357 377 386 416 448 450 475 493 500 518 523 527 532 538 625 786 830 831 853 870 926 982 985 1023 1056 1079 1115 1133 1162 1168 1327 1385 1435 1448 1573 1575 1576 1591 3044 3130 3147 3317 3319 3677 3735 3746 3748 3758 3807 3812 3825 3836", "B3LYP-D4_atoms_Å": "Fe 0.000 0.000 0.000; O 1.537 -1.273 -0.869; P 2.208 -2.292 0.027; O 3.087 -3.295 -0.866; O 1.325 -3.147 0.893; C 3.379 -1.405 1.172; C 4.816 -1.376 0.655; O 3.363 -2.075 2.442; P 2.756 0.322 1.447; O 1.242 0.260 1.629; O 3.428 0.745 2.844; O 3.250 1.286 0.410; H 4.866 -0.918 -0.342; H 5.454 -0.794 1.337; H 5.210 -2.400 0.595; O -1.148 -0.363 -1.790; O -0.942 -1.702 1.010; O 0.960 1.778 -0.947; O -1.566 1.282 0.756; H 1.050 1.685 -1.907; H -2.410 0.880 1.017; H -0.235 -2.398 1.024; H -1.538 0.416 -2.219; H 2.517 -2.552 2.518; H 3.250 0.117 3.567; H -0.673 -0.838 -2.491; H -1.704 -2.095 0.558; H 3.594 -2.872 -1.581; H -1.795 2.082 0.258; H 1.884 1.734 -0.587", "forms_compared_with_outer_waters": {"about": "Each is from its own search, and as DFT left it. Their free energies are by ωB97M-V and the learned potential's vibrations, and are unsure by about 10 kJ/mol. ", "forms": [{"form": "[Fe(C₂H₆O₇P₂)(H₂O)₄]", "spin": "quintet", "shape": "octahedral", "donors": {"phosphoryl O of C₂H₆O₇P₂": 2, "H₂O": 4}, "the_ligands'_movable_protons_are_on": {"phosphoryl O": 2, "alcohol O": 1}, "free_energy_kJ_per_mol": 0}, {"form": "[Fe(C₂H₆O₇P₂)(H₂O)₅]", "spin": "quintet", "shape": "octahedral", "donors": {"phosphoryl O of C₂H₆O₇P₂": 1, "H₂O": 5}, "the_ligands'_movable_protons_are_on": {"phosphoryl O": 2, "alcohol O": 1}, "free_energy_kJ_per_mol": 33}]}, "its_clusters_with_outer_waters": [{"hydrogen_bonds_given_to_the_outer_waters": 5, "hydrogen_bonds_taken_from_them": 6, "ωB97M-V_charge_on_them_e": 0.13, "B3LYP-D4_bonds_to_the_centre_Å": {"phosphoryl O of C₂H₆O₇P₂": [2.069, 2.195], "H₂O": [2.131, 2.18, 2.197, 2.274]}, "ωB97M-V_chemical_potential_less_that_with_no_outer_waters_kJ_per_mol": -37.9}], "the_first_cluster's_B3LYP-D4_atoms_Å": "Fe 0.000 0.000 0.000; O 1.620 -1.257 -0.784; P 2.518 -2.007 0.207; O 3.368 -3.086 -0.572; O 1.801 -2.692 1.341; C 3.721 -0.785 0.907; C 4.872 -0.517 -0.061; O 4.299 -1.341 2.092; P 2.825 0.814 1.298; O 1.338 0.490 1.500; O 3.445 1.331 2.648; O 3.070 1.848 0.229; H 4.499 -0.212 -1.045; H 5.524 0.278 0.329; H 5.466 -1.434 -0.180; O -1.300 -0.225 -1.674; O -0.790 -1.796 0.989; O 0.770 1.807 -1.146; O -1.562 1.204 0.927; H 0.973 1.546 -2.058; H -2.432 0.785 1.013; H 0.042 -2.258 1.243; H -1.968 0.477 -1.705; H 3.602 -1.676 2.677; H 3.290 0.766 3.498; H -0.848 -0.215 -2.561; H -1.204 -2.399 0.319; H 3.674 -2.837 -1.519; H -1.701 2.046 0.423; H 1.651 1.976 -0.719; O 1.320 -2.009 3.984; H 1.485 -2.256 3.046; H 0.620 -1.325 3.934; O -0.184 0.370 3.735; H -1.091 0.521 3.430; H 0.380 0.505 2.934; O -1.734 -3.493 -0.936; H -1.062 -3.297 -1.634; H -2.580 -3.209 -1.312; O 0.332 -2.862 -2.654; H 0.830 -2.349 -1.973; H 0.079 -2.172 -3.300; O 2.600 -0.152 -3.067; H 2.283 -0.464 -2.185; H 3.110 0.673 -2.881; O 4.071 -2.519 -2.988; H 3.495 -3.154 -3.480; H 3.654 -1.638 -3.138; O 2.222 -4.216 -4.116; H 2.313 -5.125 -3.790; H 1.498 -3.817 -3.573; O -1.386 3.431 -0.597; H -0.576 2.988 -0.941; H -1.981 3.504 -1.359; O 4.056 2.073 -2.312; H 3.699 2.918 -2.624; H 3.784 2.016 -1.365; O 3.061 -0.005 4.799; H 2.427 0.565 5.296; H 2.520 -0.791 4.537; O 0.064 -0.382 -3.973; H 1.014 -0.160 -3.794; H -0.182 0.058 -4.800; O 1.027 1.523 5.892; H 0.482 1.221 5.125; H 1.155 2.474 5.754"}], "run_times": ["a search by a learned potential (OrbMol-v2, with a cheap continuum), with single points by B3LYP-D4 in C-PCM water in PySCF, 2 runs (3 to 22 atoms): 18 to 228 s each on 8 vCPUs (AMD EPYC).", "relaxation of the likeliest forms by B3LYP-D4 in C-PCM water, in PySCF, 4 runs (17 to 22 atoms): 205 to 1,075 s each on 8 vCPUs (AMD EPYC).", "a search by a learned potential (OrbMol-v2, with a cheap continuum), with single points and forces by B3LYP-D4 in C-PCM water in PySCF (22 atoms): 222 s on 8 vCPUs (AMD EPYC).", "relaxation of the likeliest forms by B3LYP-D4 in C-PCM water, in PySCF (3 atoms): 17 s on 4 vCPUs (AMD EPYC).", "vibrations by B3LYP-D4 in C-PCM water, in PySCF (3 atoms): 5 s on 4 vCPUs (AMD EPYC).", "def2-TZVPD single points in PySCF, in four functionals in SMD water, and in ωB97M-V also in C-PCM and a vacuum, 11 runs (3 to 19 atoms): 11 to 610 s each on 4 vCPUs (AMD EPYC).", "vibrations by B3LYP-D4 in C-PCM water, in PySCF, 5 runs (16 to 19 atoms): 232 to 328 s each on 16 vCPUs (AMD EPYC).", "a search of outer waters by a learned potential (OrbMol-v2, with a cheap continuum), 11 runs (53 to 69 atoms): 600 to 1,869 s each on 32 vCPUs (AMD EPYC, Intel Xeon).", "relaxation with outer waters by B3LYP-D4 in C-PCM water, in PySCF, 9 runs (53 to 55 atoms): 677 to 2,263 s each on 16 vCPUs (AMD EPYC, Intel Xeon).", "vibrations with outer waters by B3LYP-D4 in C-PCM water, in PySCF, 22 runs (53 to 66 atoms): 1,563 to 4,742 s each on 32 vCPUs (AMD EPYC, Intel Xeon).", "def2-TZVPD single points in PySCF, in three functionals in SMD water, 3 runs (55 atoms): 1,197 to 1,349 s each on 16 vCPUs (AMD EPYC, Intel Xeon).", "a search by a learned potential (OrbMol-v2, with a cheap continuum), with single points by B3LYP-D4 in C-PCM water in PySCF, 2 runs (17 to 33 atoms): 123 to 1,242 s each on 16 vCPUs (AMD EPYC).", "a search by a learned potential (OrbMol-v2, with a cheap continuum), with single points and forces by B3LYP-D4 in C-PCM water in PySCF, 3 runs (17 to 33 atoms): 117 to 2,346 s each on 16 vCPUs (AMD EPYC, Intel Xeon).", "def2-TZVPD single points in PySCF, in three functionals in SMD water, 6 runs (53 atoms): 619 to 843 s each on 32 vCPUs (AMD EPYC, Intel Xeon).", "relaxation of the likeliest forms by B3LYP-D4 in C-PCM water, in PySCF, 3 runs (27 to 33 atoms): 499 to 3,186 s each on 16 vCPUs (AMD EPYC).", "def2-TZVPD single points in PySCF, in four functionals in SMD water, and in ωB97M-V also in C-PCM and a vacuum, 7 runs (27 to 33 atoms): 1,092 to 2,556 s each on 8 vCPUs (AMD EPYC).", "vibrations by B3LYP-D4 in C-PCM water, in PySCF, 4 runs (27 to 33 atoms): 1,023 to 1,842 s each on 32 vCPUs (AMD EPYC, Intel Xeon).", "relaxation with outer waters by B3LYP-D4 in C-PCM water, in PySCF, 2 runs (66 to 69 atoms): 4,041 to 4,051 s each on 32 vCPUs (AMD EPYC, Intel Xeon).", "def2-TZVPD single points in PySCF, in three functionals in SMD water, 2 runs (66 to 69 atoms): 1,511 to 1,701 s each on 60 vCPUs (Intel Xeon)."]}